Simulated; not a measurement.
{"formula": "Rb2HgNpBr6", "space_group": "R3", "property": "Bader charges", "method": {"name": "r²SCAN+U (U = 1 eV on Np), with Bader's analysis of the density", "program": "our DFT code", "known_error": "In our tests on over 100 crystals, our DFT code's and VASP's mean charges of an element differed by 0.01 e in the median, and by about 0.3 e at most, in perchlorates, where our DFT code's match a calculation with all the electrons."}, "notes": ["A Bader charge is not an oxidation state: in a salt it's usually smaller, and in an alloy it also counts how the atoms share the space.", "Our own script averages the atoms' charges, and gives any maximum of the density on a bond between two like atoms of a non-metal or metalloid to those atoms.", "The values leave out spin–orbit coupling.", "The remaining notes are on the crystal's structure and ground state.", "The ground state's moments on neptunium are the spins alone, without the orbital moments that spin–orbit coupling brings. The real moments on neptunium, and their order, may be quite different, or they may vanish.", "r²SCAN+U can choose the wrong magnetic order, or give one to a crystal that really has none."], "caution": "The crystal's structure or ground state is in some doubt; see the notes after the results.", "structure": {"cell": {"a": 8.439, "c": 22.068}, "sites": [["Rb", "3a", 0, 0, 0], ["Rb", "3a", 0, 0, 0.4742], ["Hg", "3a", 0, 0, 0.1785], ["Np", "3a", 0, 0, 0.6741], ["Br", "9b", -0.0005, 0.7346, 0.5995], ["Br", "9b", 0.0122, 0.2768, 0.7458]], "relaxed_in": "r²SCAN+U (U = 1 eV on Np)", "starting_structure": "a calculated one from the Alexandria database"}, "values": {"mean_charges_e": {"Rb": 0.88, "Hg": 0.01, "Np": 2.18, "Br": -0.66}, "mean_basin_volumes_Å3": {"Rb": 30.2, "Hg": 46.6, "Np": 19.6, "Br": 43.0}}, "ground_state": {"method": "r²SCAN+U", "program": "our DFT code", "energy_above_hull_meV_per_atom": 120, "magnetic_order": "ferromagnetic", "kind_of_order_is_decided_in_this_method": false}, "notes_on_the_results": {"notes": ["The basins leave out 15% of the cell, where the density is under 0.001 electrons per bohr³.", "The remaining notes are on the crystal's structure and ground state.", "The magnetic order is undecided, since the lowest states are too close to rank with confidence. The spins lie 8.4 Å or more apart and hardly couple, so they would be paramagnetic at all but the lowest temperatures."]}, "run_times": {"this_property": ["Our DFT code, r²SCAN+U single point with Bader charges (10 atoms, 128 k-points, spin-polarised): 41 s on 16 vCPUs (Intel Xeon)."]}}